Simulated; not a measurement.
{"formula": "CaAuIn2", "space_group": "Cmcm", "property": "dilute substitutional solute", "of": {"solute": "Al"}, "method": {"name": "r²SCAN supercell, relaxed in a fixed cell and corrected for its strain", "program": "dft", "known_error": "In pure non-magnetic metals, plain r²SCAN missed 22 measured heats of solution by 0.13 eV on average and up to 0.5, 32 changes of volume by 0.6 Å³ and up to 3.8, with transition metals' the worst, and 18 bindings with a vacancy by 0.07 eV and up to 0.2, and all three heats at saturation were 0.3 to 0.7 eV too high; no compound was checked."}, "notes": ["One atom of Al took the place of one of In or Au or Ca in a supercell of 48 atoms that repeats every 10.9 Å, and the atoms were relaxed in the fixed cell. Each of three unlike sites was calculated.", "The values leave out spin–orbit coupling."], "values": {"replaces": "In", "heat_of_solution_from_its_element_eV": -0.15, "chemical_potential_of_the_replaced_atom_for_that_heat_from_its_element_eV": -0.26, "heat_of_solution_at_saturation_eV": 0.2, "change_of_volume_Å3_per_solute_atom": -6.4}, "structure": {"cell": {"a": 4.581, "b": 10.864, "c": 7.6}, "sites": [["Ca", "4c", 0, 0.0749, 0.25], ["Au", "4c", 0, 0.7888, 0.25], ["In", "8f", 0, 0.3645, 0.0509]], "relaxed_in": "r²SCAN", "starting_structure": "a measured one from the Crystallography Open Database"}, "ground_state": {"method": "r²SCAN", "program": "dft", "energy_above_hull_meV_per_atom": 0, "magnetic_order": "none"}, "notes_on_the_results": {"notes": ["Its heat of solution on In is −0.15 eV, counted from fcc Al (space group Fm-3m), so dissolving it gives off heat. That is for the growth of the host that favours the solute most, with a chemical potential, counted from the element at 0 K, of −0.26 eV for In, in equilibrium with solid CaAuIn from the Materials Project. The heat would be 0.45 eV on Au and 0.94 eV on Ca, in the growth that favours each. So those differences needn't be site preferences. The Al prefers the site of In to that of Au by 0.92 eV where the host is grown poorest in In, and the site of In to that of Au by 0.43 eV where it is poorest in Au or Ca. At saturation the heat on In is 0.20 eV, with chemical potentials, counted from the elements at 0 K, of −0.35 eV for Al and −0.26 eV for In, in equilibrium with solid CaIn₂ from the Materials Project, solid CaAuIn from the Materials Project and solid Ca₄Au₉Al₁₃ (structure by analogy). That heat depends on how stable solid Ca₄Au₉Al₁₃ really is, for which only a predicted structure was used. The higher the heat at saturation, the less dissolves.", "With the Al on In, relaxing moves the nearest atoms: 3 Au by 0.14 Å inwards; 2 In by 0.07 Å inwards on average; 2 Ca by 0.06 Å inwards. The Al ends 0.15 Å off the site, and as nearest neighbours has 3 Au at 2.66 Å, 2 In at 2.96 to 3.08 Å and 2 Ca at 3.31 Å. By the cell's stress and the host's bulk modulus, each atom of Al would shrink the crystal by 6.4 Å³, or 27% of a mean atom's volume. This state has no moments, and no run started with one on the solute.", "On Au the Al would change the volume by +2.7 Å³, and has 6 In at 2.86 to 2.89 Å and 3 Ca at 3.16 to 3.32 Å. On Ca it would change the volume by −5.7 Å³, and has 3 Au at 2.66 to 3.43 Å and 10 In at 3.25 to 3.68 Å.", "No site between the atoms was calculated. Each cell was relaxed again after the Al had been pushed 0.3 Å off its place, so that no symmetry could hold it. That gained no more than 0.02 eV. A lower form may still have been missed. Zero-point motion and the entropy of vibrations are left out."]}, "run_times": {"this_property": ["Choice of a supercell: 2 s on 16 vCPUs (AMD EPYC).", "r²SCAN single point, 7 runs: from 33 s (8 atoms, 864 k-points) to 2.9 min (48 atoms, 144 k-points) on 16 vCPUs (AMD EPYC), summing to 10 min.", "r²SCAN relaxation in a fixed cell, 9 runs (48 atoms, 16 k-points): from 26 s (3 steps) to 93 s (7 steps) on 16 vCPUs (AMD EPYC), summing to 7.7 min.", "Together these used 4.8 vCPU-hours.", "Its runs, timed or not, include those on the perfect crystal, but not any shared ones behind its elements' energies and its competing phases."]}}